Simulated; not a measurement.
{"what": "Modifying a surface, as before an etch: OH replaced by F, on a rearranged form of amorphous SiO₂ with OH", "coverage": "1 exchange in the cell, which is 0.7 per nm²", "series": "The coverage changes, through 1, 2, 4 and 6 in the cell.", "method": "Plane-wave PAW DFT in our DFT code, with a smooth cutoff centred on 570 eV, a Γ-centred 2×2 mesh, a dipole correction, and Gaussian smearing of 0.02 eV, extrapolated to zero. Slabs and gases were relaxed in r²SCAN+rVV10. RPBE, rev-vdW-DF2 and HSE06 are single points on the r²SCAN+rVV10 structures and lattice, and of those only rev-vdW-DF2 has dispersion. The cell keeps the untreated lattice, so a modified layer can be strained. Energies have no zero-point, thermal or spin–orbit terms, and none is a barrier. Each slab's energy had a search for lower electronic states, spin-polarised ones included (a lighter one in HSE06). Each gas is the lowest of a few shapes, in each functional's own lowest spin, which needn't be the measured ground state.", "starting_surface": "H₁₂O₆₀Si₂₉, over 145.1 Å². The slab was cut from a glass that the learned potential PET-MAD-S 1.6 quenched from the melt, and that r²SCAN+rVV10 relaxed to zero stress. Its lower part is held, and the cut bonds there are capped with H or OH. That potential chose which silanols to condense, and annealed the top, and r²SCAN+rVV10 then chose among several forms. This is one patch of 1.5 nm² of one glass, whose sites differ from each other and from other patches'. It has strained small rings, and hollows about 5 Å deep. All that, and any count in its name, describes the surface as it was first made. A further search with nothing added, on learned potentials and then in DFT, found a rearranged form, which is the start here. Its energy against the first, in eV a cell, is -1.62 in r²SCAN+rVV10, -2.00 in RPBE and -1.62 in rev-vdW-DF2. Back bonds broken: 3 Si–O. New ones: 2 Si–O. Atoms other than H, N, O, S and halogens that lie over 1.2 Å from the first places that they best match: 4 Si (up to 2.2 Å). Its top, from which heights count, lies 0.6 Å above the first form's. A real surface needn't have this form.", "search": "Basin hopping with short anneals, on the learned potentials PET-MAD-XS and PET-MAD-S (1.6), which have no spin, tried 3,636 structures, with the added atoms on the surface, in its bonds and beneath it. The lowest from a search that began on the surface as it was first made was a start and a candidate too. The lowest structures with other added elements were also tried here, first on a learned potential. The surface's own atoms could move, but none was added or lost beyond the exchange, which fixes only the net composition. A structure didn't count if a molecule had come off (but for a hydride that hydrogen bonds hold), if two like added atoms had bonded, if one lay among the held atoms, or if it stood over 6 Å above the starting top. DFT calculated 14 of them and relaxed 13, with PET-MAD-S choosing the optimiser's steps. The lowest in this cell needn't be the real surface's form, nor one that it can reach.", "known_errors": "This surface's values haven't been checked against measurements. On elemental metals, r²SCAN+rVV10 overbound 14 measured adatoms by a mean 12% of their bonds (0.41 eV), and RPBE erred by 5%. Against nine measured enthalpies of reactions among main-group gases, the bare electronic energies were off by a mean 2% (0.16 eV) in r²SCAN+rVV10, 8% in RPBE, 5% in rev-vdW-DF2 and 2% in HSE06. Against four of tungsten's fluorides, which also lack spin–orbit coupling, r²SCAN+rVV10 overbound by a mean 7% (0.9 eV). Removal energies haven't been checked against measurements, and aren't etch rates. They can jump by several eV between coverages, with how well the hole heals. Of about 1,600 whose remaining atoms another calculation also reached, a fifth were over 10% lower with the rest in its lowest known form. RPBE's removal energies can be far below the others'. In one test each on Si, TiN and HfO₂, relaxing the slabs in RPBE at its own volume raised them by 1, 5 and 19% (up to 0.65 eV), which closed under a fifth of that difference. A second search, twice as hard and from another seed, ended over 0.05 eV a cell above or below the first in 3 of 78 plain overlayers, and in 33 of 76 rebuilt layers. Those 33 differed by a median 3% of the mean reaction energy (0.04 eV), and four by over 10%. On the same structures and one k-point, VASP differed from our DFT code by a mean 0.7% in both 173 reaction energies (0.01 eV) and 100 removal energies (0.03 eV).", "lowest_structure_in_r²SCAN+rVV10": "The added atoms lie on the surface, and break none of its back bonds.", "reaction_energies_eV (negative is downhill)": [{"reaction": "OH(surface) + HF(g) → F(surface) + H₂O(g)", "mean_from_the_starting_surface": {"r²SCAN+rVV10": -0.38, "RPBE": -0.4, "rev-vdW-DF2": -0.34, "HSE06": -0.38}, "methods_on_its_sign": "they agree"}, {"reaction": "OH(surface) + 1/2 F₂(g) → F(surface) + 1/2 O₂(g) + 1/2 H₂(g)", "mean_from_the_starting_surface": {"r²SCAN+rVV10": -0.71, "RPBE": -0.74, "rev-vdW-DF2": -0.63, "HSE06": -0.67}, "methods_on_its_sign": "they agree"}], "the_modified_layer": {"about": "All in r²SCAN+rVV10, as means over each group. For the surface's own atoms, two numbers are the values before and after the modification. Bonds are judged by distance. A back bond joins two of the starting surface's atoms, other than H and terminal groups, and counts as broken once it's 25% longer or another atom has gone into it. ICOHP (more negative for a stronger covalent bond, and not a bond energy) and the bond order ICOBI come from our DFT code's own, still provisional projection, and compare only between bonds of the same elements. Bader's charges are left out where their basins are in doubt. Löwdin's depend on the projection, and show only trends.", "added_atoms": [{"atoms": "1 F, bonded to 1 Si", "height_over_those_Å": 1.22, "Bader_charge_e": -0.86, "Löwdin_charge_e": -0.47, "F–Si": {"length_Å": 1.568, "ICOHP_eV": -9.2, "ICOBI": 0.68}}], "lowest_and_highest_added_atom_over_the_starting_top_Å": [-1.12, -1.12], "mean_distance_to_the_nearest_like_added_atom_Å": {"F": 12.04}, "the_surface's_atoms": [{"atoms": "1 Si, bonded to 1 F of the added atoms", "rise_Å": -0.03, "Bader_charge_e": [3.35, 3.37], "change_of_Löwdin_charge_e": 0.08, "back_bonds_an_atom": {"before": 3.0, "kept": 3.0}, "kept_back_bonds": {"to": "O", "length_Å": [1.634, 1.624], "ICOHP_eV": [-8.8, -9.0], "ICOBI": [0.744, 0.766]}}], "broken_back_bonds_in_the_cell": 0}, "levels_eV": {"about": "The edges are the highest filled and lowest empty levels on the mesh, from the vacuum over the top face. The whole slab's are often states of its untreated back, so the upper half's take only levels with a third or more of their weight above about the starting slab's middle, and can jump by 1 eV or more as a level crosses that share. They are a thin slab's, which may be surface states, and aren't the bulk's ionisation energy or electron affinity.", "edges": {"r²SCAN+rVV10": {"before": {"whole_slab": [-8.07, -1.61], "upper_half": [-8.07, -1.61]}, "after": {"whole_slab": [-8.14, -1.75], "upper_half": [-8.14, -1.75]}}, "HSE06": {"before": {"whole_slab": [-9.01, -1.45], "upper_half": [-9.01, -1.45]}, "after": {"whole_slab": [-9.08, -1.58], "upper_half": [-9.08, -1.58]}}}, "rise_of_the_vacuum_level_over_the_held_atoms'_potential": {"r²SCAN+rVV10": 0.16, "RPBE": 0.16, "rev-vdW-DF2": 0.16, "HSE06": 0.16}}, "other_structures": {"others_that_r²SCAN+rVV10_relaxed_to_within_0.01_to_0.2_eV_a_cell": 4, "some_with_other_sites_or_bonds (which needn't be the next lowest)": [{"r²SCAN+rVV10_energy_above_this_one_eV_a_cell": 0.2, "added_atoms": "1 F bonded to 1 Si. Broken bonds of the surface's own: 1."}]}, "structure": {"about": "Relaxed in r²SCAN+rVV10, in Cartesian Å, and without its 69 deepest atoms.", "cell": [[12.048, 0.0, 0.0], [-0.184, 12.041, 0.0], [0.0, 0.0, 30.0]], "added": ["F 10.40 2.33 12.02"], "others": ["H 2.53 5.92 13.18", "O 2.72 6.80 12.85", "H 5.00 7.90 12.25", "H 6.24 4.27 11.82", "O 5.79 3.42 11.69", "O 0.42 7.47 11.57", "O 7.60 5.96 11.49", "Si 2.04 7.30 11.47", "O 5.32 8.23 11.40", "H 7.03 6.74 11.37", "O 2.73 8.72 11.14", "O 8.04 2.11 11.03", "Si 9.51 2.74 10.81", "O 4.46 10.72 10.78", "O 9.96 7.02 10.77", "O 9.49 4.35 10.71", "Si 6.48 2.44 10.62", "Si 4.20 9.13 10.60", "Si 8.88 5.83 10.49", "O 5.58 1.10 10.48", "Si 11.44 7.48 10.30", "O 2.32 6.23 10.26", "O 10.56 11.28 10.00", "H 10.61 0.18 9.82", "Si 4.67 11.92 9.71", "O 11.57 8.94 9.63", "O 10.23 2.07 9.49", "O 11.94 6.31 9.27", "O 6.60 3.17 9.16", "O 3.41 0.31 9.11"]}, "beyond_DFT": {"method": "The RPA is exact exchange and the random-phase approximation's correlation on PBEsol's orbitals, in our DFT code, as single points without spin on the r²SCAN+rVV10 structures, and rSE adds renormalised single excitations. The slabs have one shifted k-point, or 2×2 where that needed a large correction, and 10 Å or more of vacuum, and the response a cutoff of 200 eV, with our DFT code's own corrections for the mesh and that cutoff. A 2×2 mesh moved three such energies by at most 2%, and six with large corrections by 1 to 22% (about 0.02 eV at most). 400 eV moved three on Si(100) by about 1%. These values haven't been checked against measurements.", "k_mesh": "1×1", "reaction": "OH(surface) + HF(g) → F(surface) + H₂O(g)", "mean_from_the_starting_surface_eV": {"RPA": -0.38, "RPA+rSE": -0.4}}, "run_times": ["r²SCAN+rVV10 relaxation of the starting surface in our DFT code, with other functionals' single points, 2 runs (101 atoms): 621 to 780 s each on 16 vCPUs (AMD EPYC).", "r²SCAN+rVV10 relaxations of a gas in our DFT code, with other functionals' single points, 5 runs (2 to 3 atoms): 29 to 1,851 s each on 8 vCPUs (AMD EPYC).", "r²SCAN+rVV10 relaxations with the treatment undone, in our DFT code (101 atoms): 941 s on 16 vCPUs (Intel Xeon).", "HSE06 single points in our DFT code, from r²SCAN+rVV10's states, 2 runs (100 to 101 atoms): 789 to 1,806 s each on 32 vCPUs (Intel Xeon).", "basin hopping on the learned potentials PET-MAD-XS and PET-MAD-S (1.6), 2 runs (100 atoms): 1,297 to 1,390 s each on 16 vCPUs (AMD EPYC).", "r²SCAN+rVV10 relaxations of a coverage's candidates in our DFT code, with other functionals' single points (100 atoms): 1,824 s on 16 vCPUs (AMD EPYC).", "relaxations with a learned potential, and not DFT (100 atoms): 1 s on one shared H100.", "a look for atoms to remove, on the learned potential PET-MAD-S (1.6): 2 s on 16 vCPUs (AMD EPYC).", "the RPA on PBEsol's orbitals, in our DFT code, 3 runs (3 to 101 atoms): 14 to 70 s each on one H100.", "the RPA on PBEsol's orbitals, in our DFT code (2 atoms): 10 s on one H200."]}